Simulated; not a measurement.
{"formula": "Fe2MnGa", "space_group": "Immm", "property": "electric field gradients and quadrupole couplings", "method": {"name": "r²SCAN", "program": "dft", "known_error": "In our tests on 74 crystals, none a known magnet or with a U, 83 quadrupole couplings lay typically 10% from the measured ones, but small ones can be far off, and in four salts with nearly degenerate d orbitals Fe's Mössbauer splittings were mostly 1.6 to 3 times too large."}, "notes": ["The gradients are for atoms at rest. Vzz is the tensor's principal value of largest size. A coupling is the size of eQVzz/h, for the isotope's tabulated quadrupole moment Q (Stone, IAEA, INDC(NDS)-0833, 2021).", "The gradients are those of the magnetic state, whose order, uneven filling of the orbitals or slight distortion can give a site a gradient or an asymmetry that the structure's symmetry forbids. Where it makes a site's atoms differ, the largest is given. An NQR line leaves out the hyperfine field of that order, which would split it.", "The remaining notes are on the crystal's structure and ground state.", "r²SCAN puts the magnetic metals Cr, Fe and Co too low in energy beside many of their compounds, so one that has been made can seem unstable, most of all where that element is among its competing phases.", "r²SCAN can give a metal moments that are too large, or that the real one lacks, and can choose the wrong order."], "caution": "Some of these results are doubtful; see the notes after them.", "values": {"sites": {"Fe": {"Vzz_1e21_V_per_m2": -2.91, "asymmetry": 0.97}, "Mn": {"Vzz_1e21_V_per_m2": -5.64, "asymmetry": 0.44, "isotope": "55Mn", "quadrupole_coupling_size_MHz": 45.0, "highest_NQR_line_MHz": 13.0}, "Ga": {"Vzz_1e21_V_per_m2": 1.5, "asymmetry": 0.73, "Vzz_axis": "along a", "isotope": "69Ga", "quadrupole_coupling_size_MHz": 6.22, "highest_NQR_line_MHz": 3.37}}}, "structure": {"cell": {"a": 3.186, "b": 3.972, "c": 8.094}, "sites": [["Fe", "4i", 0, 0, 0.2513], ["Mn", "2b", 0, 0.5, 0.5], ["Ga", "2d", 0.5, 0, 0.5]], "relaxed_in": "r²SCAN", "starting_structure": "a calculated one from the Alexandria database"}, "ground_state": {"method": "r²SCAN", "program": "dft", "energy_above_hull_meV_per_atom": 78, "magnetic_order": "ferromagnetic", "kind_of_order_is_decided_in_this_method": false}, "notes_on_the_results": {"notes": ["By Löwdin's projections, Ga's p orbital along the axis of Vzz holds 0.88 electrons, and the two across it 1.01 each on average. These counts move charge from anions to cations, so they compare only between sites with like neighbours, and to about 0.03 electron. In our tests an imbalance of under 0.2 electron followed the gradient poorly.", "At Fe and Mn, a coarser mesh of k-points may change the gradient by up to a quarter, or by 0.04 × 10²¹ V/m² where it is small.", "Where the asymmetry is near 1, Vzz's sign and axis say little.", "The remaining notes are on the crystal's structure and ground state.", "The crystal's relaxation began in space group C2/m with 4 atoms in the primitive cell, and ended within 0.03 Å of the higher symmetry of space group Immm.", "The magnetic order is undecided, since the lowest states are too close to rank with confidence."]}, "run_times": {"this_property": ["r²SCAN single point with electric field gradients, 2 runs (4 atoms, spin-polarised): 1.9 min (8,192 k-points) and 2.7 min (20,000 k-points) on 16 vCPUs (Intel Xeon).", "r²SCAN single point (4 atoms, 4,320 k-points, spin-polarised): 53 s on 16 vCPUs (Intel Xeon).", "Together these used 87 vCPU-minutes."]}}